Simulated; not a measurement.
{"formula": "AlVTe2O8", "space_group": "P2_1/c", "property": "spin–orbit splittings at the band edges", "method": {"name": "r²SCAN with spin–orbit coupling", "program": "dft", "known_error": "In our tests on 11 semiconductors with no atom heavier than tellurium, r²SCAN's split-off energies were typically 5% under the measured ones (in Carrier and Wei, arXiv:cond-mat/0403409), while its gaps are usually too narrow, and its spin splittings have had only one test against measurement (Sakano et al., arXiv:1205.3005)."}, "notes": ["The bands, and so the gap, were made self-consistent with spin–orbit coupling, with no atom moved.", "The crystal has an inversion, which with time reversal keeps every level twofold, so no band's spins are split.", "Coordinates of k are in the reciprocal axes of the conventional cell.", "The remaining notes are on the crystal's structure and ground state.", "In our tests on thirteen oxides of pentavalent V, the gap in r²SCAN was from 13% narrower than the measured one to 30% wider, and more often wider."], "values": {"r²SCAN_gap_without_the_coupling_eV": 2.94, "r²SCAN_gap_with_the_coupling_eV": 2.94, "valence_top_at": "near k = (0, 0.29, 0)", "conduction_bottom_at": "zone-boundary point k = (0.5, 0, 0)", "valence_spin_splitting_meV": 0, "valence_spin_splitting_coefficient_α_eV_Å": 0, "conduction_spin_splitting_meV": 0, "conduction_spin_splitting_coefficient_α_eV_Å": 0}, "measured": ["Measured: band gap 2.9 eV (UV-vis diffuse reflectance)."], "structure": {"cell": {"a": 7.846, "b": 4.8, "c": 17.574, "beta": 113.23}, "sites": [["Al", "4e", 0.011, 0.2498, 0.1758], ["V", "4e", 0.2766, 0.2272, 0.4288], ["Te", "4e", 0.205, 0.6723, 0.0675], ["Te", "4e", 0.3339, 0.7373, 0.7796], ["O", "4e", 0.0332, 0.0798, 0.5796], ["O", "4e", 0.0989, 0.0449, 0.9008], ["O", "4e", 0.0991, 0.5689, 0.2501], ["O", "4e", 0.2226, 0.5675, 0.8624], ["O", "4e", 0.2342, 0.0769, 0.2148], ["O", "4e", 0.3335, 0.1094, 0.5336], ["O", "4e", 0.3738, 0.6116, 0.1795], ["O", "4e", 0.4522, 0.1234, 0.9196]], "relaxed_in": "r²SCAN+rVV10", "starting_structure": "a measured one from the Crystallography Open Database"}, "ground_state": {"method": "r²SCAN+rVV10", "program": "dft", "energy_above_hull_meV_per_atom": 1, "magnetic_order": "none"}, "notes_on_the_results": {"notes": ["Without the coupling, neither edge is a threefold level that lies clear of the other bands, so no split-off energy is given."]}, "run_times": {"this_property": ["r²SCAN single point, 2 runs (48 atoms): 13 s (18 k-points) and 27 s (70 k-points) on 16 vCPUs (AMD EPYC).", "r²SCAN single point with band energies, 3 runs (48 atoms, 18 k-points): from 24 s (bands at 33 k-points) to 38 s (bands at 53 k-points) on 16 vCPUs (AMD EPYC), summing to 87 s.", "r²SCAN+SOC single point with band energies (48 atoms, 18 k-points, with a search for the band edges over many further k-points): 73 s on 16 vCPUs (AMD EPYC).", "Together these used 53 vCPU-minutes."]}}